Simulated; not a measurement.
{"formula": "SrGe2B2O8", "space_group": "Pnma", "property": "surface energy and band edges", "of": {"face": "(1 0 0)", "termination": "O (out of 3 O), with 2 B at 0.55 Å, 2 O (out of 3 O) at 0.93 Å and 2 O at 1.51 Å beneath it as cut"}, "method": {"name": "r²SCAN on a slab, with HSE06 for the band edges that are marked so", "program": "dft", "known_error": "In our tests on ten faces, ionisation energies were on average 0.4 eV off in HSE06 and 0.8 in r²SCAN, and up to 1.1 and 1.7 too low (MgO), and seven faces' affinities 0.3 and 0.4 eV off on average, and up to 0.9 and 1.2; the surface energy is untested."}, "notes": ["The cut isn't flat, but goes round some atoms.", "The cut breaks 8.1 Sr–O (2.52 to 2.61 Å) and 5.4 B–O (1.51 Å) bonds per nm², for the two new faces together.", "The slab is bare and stoichiometric. A learned potential (PET-OMat) chose its cut and starting positions, from which r²SCAN relaxed it, with its middle held. A reconstruction may have been missed.", "The remaining notes are on the crystal's structure and ground state.", "The gap in r²SCAN is typically 20 to 30% too narrow, by our tests."], "structure": {"cell": {"a": 8.271, "b": 8.116, "c": 9.175}, "sites": [["Sr", "4c", 0.1117, 0.25, 0.0702], ["Ge", "8d", 0.052, 0.0528, 0.6898], ["B", "8d", 0.2408, 0.0859, 0.4183], ["O", "4c", 0.3075, 0.25, 0.4357], ["O", "4c", 0.4697, 0.25, 0.8288], ["O", "8d", 0.108, 0.0862, 0.3145], ["O", "8d", 0.1246, 0.0267, 0.8674], ["O", "8d", 0.1951, 0.0038, 0.558]], "relaxed_in": "r²SCAN", "starting_structure": "a measured one from the Crystallography Open Database", "slab": {"atoms": 156, "thickness_A": 24.8, "surface_cell": {"a": 8.12, "b": 9.17, "gamma": 90.0}}}, "values": {"surface_energy_J_per_m2": 0.6, "ionisation_energy_eV": 7.15, "electron_affinity_eV": 2.46, "ionisation_energy_hse06_eV": 8.0, "electron_affinity_hse06_eV": 2.06, "gap_at_face_eV": 4.69, "tensile_surface_stress_averaged_over_directions_N_per_m": 0.2, "outer_atoms_move_out_from_slab_middle_A": {"O": -0.24}}, "ground_state": {"method": "r²SCAN", "program": "dft", "energy_above_hull_meV_per_atom": 6, "magnetic_order": "none"}, "run_times": {"this_property": ["The learned potential PET-OMat, first guess at the structure, which DFT may not use (52 atoms): 10 s on 4 vCPUs (Intel Xeon).", "The learned potential PET-OMat, screening and relaxations of candidate slabs, 4 runs: from 4.0 min (at most 128 atoms, 1 face) to 25 min (at most 200 atoms, 6 faces) on 16 vCPUs (AMD EPYC), summing to 45 min.", "r²SCAN relaxation in a fixed cell, 8 runs (4 k-points, cell with vacuum): from 36 s (156 atoms, 7 steps) to 2.2 min (104 atoms, 11 steps) on 16 vCPUs, summing to 10 min.", "r²SCAN single point, 14 runs: from 10 s (104 atoms, 2 k-points, cell with vacuum) to 70 s (104 atoms, 9 k-points, cell with vacuum) on 16 vCPUs, summing to 8.1 min.", "r²SCAN single point (52 atoms, 24 k-points): 27 s on 4 vCPUs (Intel Xeon).", "r²SCAN single point with band energies, 5 runs: from 26 s (52 atoms, 3×3×3 k-mesh, bands at 1 k-point) to 4.9 min (156 atoms, 9 k-points, bands at 16 k-points, cell with vacuum) on 16 vCPUs (Intel Xeon), summing to 16 min.", "r²SCAN single point with band energies (52 atoms, 8 k-points, bands at 1 k-point): 23 s on 4 vCPUs (Intel Xeon).", "HSE06 single point, 5 runs: from 35 s (52 atoms, 8 k-points) to 4.2 min (104 atoms, 4 k-points, cell with vacuum) on 16 vCPUs, summing to 12 min.", "Together these used 24 vCPU-hours.", "These runs were for 4 cuts of its faces together."]}}